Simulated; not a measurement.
{"formula": "Rb2CeTe3", "space_group": "C2/m", "property": "Bader charges", "method": {"name": "r²SCAN+rVV10, with Bader's analysis of the density", "program": "our DFT code", "known_error": "In our tests on over 100 crystals, our DFT code's and VASP's mean charges of an element differed by 0.01 e in the median, and by about 0.3 e at most, in perchlorates, where our DFT code's match a calculation with all the electrons."}, "notes": ["A Bader charge is not an oxidation state: in a salt it's usually smaller, and in an alloy it also counts how the atoms share the space.", "Our own script averages the atoms' charges, and gives any maximum of the density on a bond between two like atoms of a non-metal or metalloid to those atoms.", "The values leave out spin–orbit coupling.", "The remaining notes are on the crystal's structure and ground state.", "r²SCAN leaves the 4f electron of trivalent Ce at the Fermi level, which can make an insulator a metal. A partly filled 4f shell has several states in r²SCAN, and a calculation can end in one that is up to 0.1 eV per atom above the lowest.", "Without spin–orbit coupling, a narrow gap in r²SCAN+rVV10 of a compound of Sb, Te, Hg or Tl can be too wide as well as too narrow.", "With spin–orbit coupling a gap in r²SCAN+rVV10 is usually too narrow, so it needn't be nearer the real one than the gap without."], "caution": "The crystal's structure or ground state is in some doubt; see the notes after the results.", "structure": {"cell": {"a": 8.222, "b": 14.215, "c": 8.79, "beta": 108.31}, "sites": [["Rb", "2a", 0, 0, 0], ["Rb", "2d", 0, 0.5, 0.5], ["Rb", "4g", 0, 0.3486, 0], ["Ce", "4h", 0, 0.1684, 0.5], ["Te", "4i", 0.1953, 0, 0.7028], ["Te", "8j", 0.2411, 0.1874, 0.2902]], "relaxed_in": "r²SCAN+rVV10", "starting_structure": "a calculated one, made by putting other elements into a structure from the Materials Project or the Crystallography Open Database and relaxing it with the learned potential PET-OMat"}, "values": {"mean_charges_e": {"Rb": 0.78, "Ce": 1.72, "Te": -1.09}, "mean_basin_volumes_Å3": {"Rb": 30.1, "Ce": 22.0, "Te": 53.6}}, "ground_state": {"method": "r²SCAN+rVV10", "program": "our DFT code", "energy_above_hull_meV_per_atom": 63, "magnetic_order": "none"}, "notes_on_the_results": {"notes": ["The remaining notes are on the crystal's structure and ground state.", "Its Ce comes out tetravalent, with no moment, which is doubtful in a compound without N, O, F or Cl: in our tests Ce was trivalent in all 30 such compounds that had a gap and a measured structure, though most of their formulas ask for that. So the real crystal, if it exists, may have moments on Ce, and then a narrower gap or none, whatever the method's usual error."]}, "run_times": {"this_property": ["Our DFT code, r²SCAN+rVV10 single point with Bader charges (12 atoms, 100 k-points): 22 s on 16 vCPUs (AMD EPYC)."]}}